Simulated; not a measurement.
{"formula": "Au2InGaO6", "space_group": "C2/c", "property": "orbital make-up of the electronic states", "method": {"name": "r²SCAN, with Löwdin's projections of the states", "program": "our DFT code", "known_error": "In our tests on 61 crystals, our DFT code and VASP agreed within 0.05 eV on a centre and 1 point on a share nine times in ten, but another choice of orbitals often changes a share by 10 to 60% of itself, and typically moves a centre by 0.1 eV, or by 0.3 for an early metal's d and 0.7 for a metal's p."}, "notes": ["Our DFT code projects the states on free atoms' orbitals, made orthogonal by Löwdin's method, and our own script averages over energy, so counts and shares are approximate.", "A shell's centre is the mean energy of the middle 80% of its filled states, over all its element's atoms, and its marks are the means around their 10% and 90% points. Its count includes its share of the bonds, so a formally empty shell has one too.", "What a shell has below the lowest energy that is counted, as in the 2s bands of N, O and F, is left out, so its count can be short.", "Energies are from the valence-band top, and states are counted down to −12 eV, or −17 for In 5s and Ga 4s. A shell may have gaps between its marks, so its centre is a mean and needn't be a level. Weight in a distant band can pull a mark far out, and the centre too.", "The shares of the highest filled and the lowest empty state are means over any states that are degenerate with them. Those within 0.3 eV can differ, since a flatter band nearby can outweigh that state.", "The rest of the states lies in shells that aren't named, such as most elements' outer s, or in no orbital, as between the atoms. Most metals' empty p shells aren't projected on, so their neighbours' counts and shares take in part of that weight.", "These states are calculated without spin–orbit coupling, which would split Au 5d and In 5p.", "The remaining notes are on the crystal's structure and ground state.", "The gap of an oxide of Zn, Cd, In or tetravalent Sn in r²SCAN is often half the real one."], "values": {"filled_shells": {"Au 5d": {"electrons_per_atom": 8.8, "centre_eV": -3.97, "lower_mark_eV": -6.9, "upper_mark_eV": -1.3}, "In 5s": {"electrons_per_atom": 0.6, "centre_eV": -5.37, "lower_mark_eV": -7.1, "upper_mark_eV": -2.5}, "In 5p": {"electrons_per_atom": 0.7, "centre_eV": -3.84, "lower_mark_eV": -6.6, "upper_mark_eV": -1.4}, "Ga 4s": {"electrons_per_atom": 0.5, "centre_eV": -6.43, "lower_mark_eV": -7.8, "upper_mark_eV": -3.2}, "Ga 4p": {"electrons_per_atom": 0.7, "centre_eV": -4.42, "lower_mark_eV": -6.9, "upper_mark_eV": -2.0}, "O 2p": {"electrons_per_atom": 4.9, "centre_eV": -3.4, "lower_mark_eV": -6.8, "upper_mark_eV": -0.9}}, "shares_within_0.3_eV_of_the_valence_band_top_percent": {"O 2p": 68, "Au 5d": 29, "the rest": 2}, "shares_within_0.3_eV_of_the_conduction_band_bottom_percent": {"O 2p": 43, "Au 5d": 41, "In 5s": 2, "In 5p": 2, "Ga 4p": 1, "the rest": 11}, "shares_of_the_highest_filled_state_percent": {"O 2p": 70, "Au 5d": 28, "the rest": 2}, "shares_of_the_lowest_empty_state_percent": {"Au 5d": 42, "O 2p": 36, "In 5p": 5, "Ga 4p": 2, "In 5s": 1, "the rest": 14}}, "structure": {"cell": {"a": 11.947, "b": 7.263, "c": 5.69, "beta": 105.08}, "sites": [["Au", "8f", 0.2474, 0.1362, 0.2535], ["In", "4e", 0, 0.8486, 0.25], ["Ga", "4e", 0, 0.3897, 0.25], ["O", "8f", 0.0779, 0.1868, 0.1329], ["O", "8f", 0.0845, 0.4175, 0.6203], ["O", "8f", 0.1807, 0.1146, 0.7338]], "relaxed_in": "r²SCAN", "starting_structure": "a calculated one from the Alexandria database"}, "ground_state": {"method": "r²SCAN", "program": "our DFT code", "energy_above_hull_meV_per_atom": 69, "magnetic_order": "none"}, "run_times": {"this_property": ["Our DFT code, r²SCAN single point with density of states (20 atoms, 80 k-points, 810-point k-mesh for the density of states): 42 s on 16 vCPUs (AMD EPYC)."]}}